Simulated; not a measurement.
{"material": "PtTeSe on phosphorene", "family": "stacked monolayers of unlike semiconductors", "design": {"first": "phosphorene", "second": "PtTeSe"}, "what": "The band offsets of one monolayer on another. The barrier for an electron is the second sheet's conduction edge less the first's, and for a hole the first's valence edge less the second's. Where a sheet's two faces are of different elements, the one named last faces the other sheet. A polar sheet's free structure may be given either way up. No sheet's stability was tested. Structures are Cartesian, in Å.", "method": "Each free sheet is relaxed in r²SCAN+rVV10 within its structure type, after a rough relaxation in PBEsol. Its band edges against the vacuum are HSE06's, with r²SCAN's shift by spin–orbit coupling. A slightly strained common cell, relaxed in r²SCAN+rVV10, adds the dipole that joining makes. It stands for a twisted or incommensurate stack, on which the spacing and binding depend. The sheets' mixing of states and screening of each other are left out, as are excitons, and an alloy is one ordered cell. All is in VASP, without spin polarisation.", "check_against_measurements": {"summary": "No barrier for electrons was scored against a measurement in this family. Five between dichalcogenides of Mo, W or Pt were missed by 0.07 eV on average (Baranowski 2017, Li 2021, Catanzaro 2023, Zhao 2024, Zhang 2025). The one that was found for another sheet, from MoS₂ into BN, is converted from two measurements for holes that disagree (Xing 2020, Huberich 2026), and the calculation is 1.3 eV under their mean. The barrier for holes failed its check, mostly through doubtful measurements that it missed by up to 2.8 eV, as from WSe₂ into SnS₂ (Zribi 2019). It was 0.4 to 0.5 eV too small into BN from three dichalcogenides (Ulstrup 2019, Sushko 2020, Magorrian 2022), and 0.4 too large from MoSe₂ into PbI₂ (Xiao 2020). From WS₂ into GaS it is 0.97 eV, against 0.58 for stoichiometric GaS and 0.92 for a sulphur-poor film (Lu 2021). The least change below is a guess from those misses. No binding energy was checked.", "properties": {"barrier for electrons": {"bar": "unchecked", "least_change_taken_as_resolved": "0.6 eV"}}, "failed": {"barrier for holes": "an error in a change of 1.12 eV, against a bar of 0.35 and 1.07 for predicting no change, mostly through three doubtful measurements among nine"}}, "caution": "Some of these results are doubtful; see the notes after them.", "first": {"name": "phosphorene", "formula": "P", "structure_type": "puckered, like black phosphorus", "edges_against_the_facing_vacuum_eV": {"r2SCAN": {"valence": -5.189, "conduction": -4.121}, "HSE06": {"valence": -5.442, "conduction": -3.887}, "HSE06_with_spin_orbit_shift": {"valence": -5.441, "conduction": -3.887}}, "edges_in_this_cell's_zone": ["0.09 Å⁻¹ from Γ", "Γ"], "gap_eV": 1.554, "least_direct_gap_eV": 1.555, "vacuum_rise_from_far_to_facing_side_eV": 0.0, "before_relaxing": {"symbols": ["P", "P", "P", "P"], "cell": [[3.2956, 0.0, 0.0], [0.0, 4.5368, 0.0], [0.0, 0.0, 16.0972]], "positions": [[0.0, 0.362944, 9.0972], [1.6478, 1.905456, 9.0972], [1.6478, 2.631344, 7.0], [0.0, -0.362944, 7.0]]}, "relaxed": {"symbols": ["P", "P", "P", "P"], "cell": [[3.280529, 0.0, 0.0], [0.0, 4.582374, 0.0], [0.0, 0.0, 16.082284]], "positions": [[0.0, 0.414175, 9.082284], [1.640265, 1.877012, 9.082284], [1.640265, 2.705361, 7.0], [0.0, 4.168199, 7.0]]}}, "second": {"name": "PtTeSe", "formula": "PtTeSe", "structure_type": "octahedra, like CdI₂", "edges_against_the_facing_vacuum_eV": {"r2SCAN": {"valence": -5.848, "conduction": -4.722}, "HSE06": {"valence": -5.997, "conduction": -4.565}, "HSE06_with_spin_orbit_shift": {"valence": -5.727, "conduction": -4.596}}, "edges_in_this_cell's_zone": ["Γ", "0.82 Å⁻¹ from Γ"], "gap_eV": 1.131, "least_direct_gap_eV": 1.656, "vacuum_rise_from_far_to_facing_side_eV": 0.883, "before_relaxing": {"symbols": ["Se", "Pt", "Te"], "cell": [[3.6608, 0.0, 0.0], [-1.8304, 3.170346, 0.0], [0.0, 0.0, 17.188142]], "positions": [[-0.0, 2.113564, 7.0], [0.0, 0.0, 8.444454], [1.8304, 1.056782, 10.188142]]}, "relaxed": {"symbols": ["Se", "Pt", "Te"], "cell": [[3.832608, 0.0, 0.0], [-1.916304, 3.319136, 0.0], [0.0, 0.0, 16.727501]], "positions": [[-0.0, 2.212757, 7.0], [-0.0, 0.0, 8.309944], [1.916304, 1.106379, 9.727501]]}}, "alignment": "type II, with electrons in PtTeSe and holes in phosphorene, 0.96 eV apart", "barriers_from_first_into_second_eV": {"electron": -0.597, "hole": 0.175}, "stack": {"principal_strains": [[0.0108, -0.0029], [0.003, -0.0105]], "spacing_A": 3.308, "rigid_binding_meV_per_A2": 18.82, "rise_of_second_sheet_by_the_dipole_eV": 0.111, "before_relaxing": {"symbols": ["P", "P", "P", "P", "P", "P", "P", "P", "P", "P", "P", "P", "P", "P", "P", "P", "P", "P", "P", "P", "P", "P", "P", "P", "P", "P", "P", "P", "P", "P", "P", "P", "P", "P", "P", "P", "P", "P", "P", "P", "Se", "Pt", "Te", "Se", "Pt", "Te", "Se", "Pt", "Te", "Se", "Pt", "Te", "Se", "Pt", "Te", "Se", "Pt", "Te", "Se", "Pt", "Te", "Se", "Pt", "Te", "Se", "Pt", "Te", "Se", "Pt", "Te", "Se", "Pt", "Te", "Se", "Pt", "Te"], "cell": [[11.385079, 0.0, 0.0], [3.871967, 13.307128, 0.0], [0.0, 0.0, 22.157785]], "positions": [[13.685765, 10.405151, 9.082284], [2.550814, 8.224828, 9.082284], [3.234054, 7.743726, 7.0], [5.397084, 8.224828, 7.0], [7.993226, 10.405151, 9.082284], [8.243353, 8.224828, 9.082284], [8.926593, 7.743726, 7.0], [11.089624, 8.224828, 7.0], [11.772864, 7.743725, 9.082284], [12.022992, 5.563402, 9.082284], [12.706231, 5.0823, 7.0], [3.484183, 5.563402, 7.0], [6.080324, 7.743725, 9.082284], [6.330452, 5.563402, 9.082284], [7.013692, 5.0823, 7.0], [9.176722, 5.563402, 7.0], [9.859963, 5.0823, 9.082284], [10.11009, 2.901976, 9.082284], [10.79333, 2.420874, 7.0], [1.571281, 2.901977, 7.0], [4.167423, 5.0823, 9.082284], [4.417551, 2.901976, 9.082284], [5.10079, 2.420874, 7.0], [7.263821, 2.901977, 7.0], [7.947061, 2.420874, 9.082284], [8.197189, 0.240551, 9.082284], [12.752396, 13.066577, 7.0], [11.043459, 0.240551, 7.0], [2.254522, 2.420874, 9.082284], [2.504649, 0.240551, 9.082284], [7.059856, 13.066577, 7.0], [5.350919, 0.240551, 7.0], [9.906127, 13.066577, 9.082284], [10.156255, 10.886253, 9.082284], [10.839494, 10.405151, 7.0], [13.002525, 10.886254, 7.0], [4.213588, 13.066577, 9.082284], [4.463715, 10.886253, 9.082284], [5.146955, 10.405151, 7.0], [7.309985, 10.886254, 7.0], [7.951346, 9.041419, 12.430284], [6.060245, 10.150346, 13.740228], [6.047422, 7.932491, 15.157785], [11.746373, 9.041419, 12.430284], [9.855272, 10.150346, 13.740228], [9.842448, 7.932491, 15.157785], [4.15632, 9.041419, 12.430284], [13.650298, 10.150346, 13.740228], [13.637475, 7.932491, 15.157785], [6.034598, 5.714637, 12.430284], [4.143497, 6.823564, 13.740228], [4.130674, 4.605709, 15.157785], [9.829624, 5.714637, 12.430284], [7.938523, 6.823564, 13.740228], [7.9257, 4.605709, 15.157785], [2.239572, 5.714637, 12.430284], [11.73355, 6.823564, 13.740228], [11.720726, 4.605709, 15.157785], [4.11785, 2.387855, 12.430284], [2.226748, 3.496782, 13.740228], [2.213925, 1.278927, 15.157785], [7.912876, 2.387855, 12.430284], [6.021775, 3.496782, 13.740228], [6.008952, 1.278927, 15.157785], [11.707902, 2.387855, 12.430284], [9.816801, 3.496782, 13.740228], [9.803978, 1.278927, 15.157785], [6.073069, 12.368201, 12.430284], [0.31, 0.17, 13.740228], [4.169144, 11.259273, 15.157785], [9.868095, 12.368201, 12.430284], [4.105026, 0.17, 13.740228], [7.964171, 11.259273, 15.157785], [13.663121, 12.368201, 12.430284], [7.900053, 0.17, 13.740228], [11.759197, 11.259273, 15.157785]]}, "relaxed": {"symbols": ["P", "P", "P", "P", "P", "P", "P", "P", "P", "P", "P", "P", "P", "P", "P", "P", "P", "P", "P", "P", "P", "P", "P", "P", "P", "P", "P", "P", "P", "P", "P", "P", "P", "P", "P", "P", "P", "P", "P", "P", "Se", "Pt", "Te", "Se", "Pt", "Te", "Se", "Pt", "Te", "Se", "Pt", "Te", "Se", "Pt", "Te", "Se", "Pt", "Te", "Se", "Pt", "Te", "Se", "Pt", "Te", "Se", "Pt", "Te", "Se", "Pt", "Te", "Se", "Pt", "Te", "Se", "Pt", "Te"], "cell": [[11.385079, 0.0, 0.0], [3.871967, 13.307128, 0.0], [0.0, 0.0, 22.195498]], "positions": [[13.688208, 10.407851, 9.159152], [2.532739, 8.21472, 9.154689], [3.240293, 7.744085, 7.070551], [5.387969, 8.222805, 7.076116], [7.998633, 10.409128, 9.149053], [8.252344, 8.213182, 9.135851], [8.92883, 7.748991, 7.037589], [11.076382, 8.224788, 7.049353], [11.761336, 7.739808, 9.135455], [11.998864, 5.552381, 9.132368], [12.71558, 5.0821, 7.055214], [3.47707, 5.563871, 7.067546], [6.096808, 7.735117, 9.156895], [6.348956, 5.543398, 9.117501], [7.014253, 5.088241, 7.012682], [9.162232, 5.563962, 7.010313], [9.843092, 5.087065, 9.098436], [10.083049, 2.902661, 9.129081], [10.805618, 2.417968, 7.057394], [1.56766, 2.897427, 7.058739], [4.190059, 5.076052, 9.145505], [4.434846, 2.889161, 9.107647], [5.103996, 2.42208, 7.012058], [7.252426, 2.90141, 7.0], [7.926749, 2.441496, 9.095161], [8.17953, 0.25381, 9.141973], [12.761919, 13.066903, 7.06655], [11.037973, 0.234036, 7.066153], [2.275532, 2.427527, 9.139768], [2.511038, 0.240119, 9.132912], [7.067376, 13.067525, 7.04453], [5.343865, 0.237346, 7.028272], [9.898565, 13.086097, 9.122756], [10.151627, 10.892766, 9.149966], [10.843813, 10.410294, 7.064651], [12.992415, 10.882526, 7.071154], [4.225285, 13.076539, 9.153046], [4.460131, 10.885063, 9.157158], [5.151788, 10.406716, 7.069866], [7.300258, 10.883318, 7.061629], [7.950207, 9.032312, 12.448063], [6.054845, 10.1495, 13.760144], [6.043046, 7.940957, 15.189681], [11.760681, 9.039188, 12.441896], [9.859224, 10.145858, 13.762843], [9.84019, 7.936952, 15.191166], [4.15904, 9.03651, 12.438254], [13.656152, 10.151975, 13.761754], [13.635481, 7.947679, 15.195498], [6.030469, 5.71255, 12.44859], [4.139521, 6.827701, 13.761268], [4.12748, 4.617791, 15.184967], [9.845469, 5.712509, 12.447338], [7.940385, 6.823784, 13.761255], [7.92176, 4.612895, 15.185222], [2.246433, 5.713875, 12.438658], [11.742135, 6.827339, 13.762042], [11.719226, 4.620734, 15.189608], [4.113652, 2.378706, 12.446024], [2.225819, 3.498858, 13.760016], [2.211075, 1.289502, 15.184683], [7.925374, 2.372184, 12.450443], [6.020731, 3.495292, 13.756868], [6.003748, 1.284549, 15.182543], [11.717126, 2.38081, 12.439003], [9.824605, 3.496442, 13.761081], [9.802291, 1.28738, 15.186137], [6.071394, 12.354112, 12.441745], [0.31234, 0.16914, 13.759667], [4.166402, 11.270501, 15.192147], [9.87432, 12.348508, 12.45], [4.101276, 0.165765, 13.756713], [7.959095, 11.263555, 15.187393], [13.674109, 12.358425, 12.438715], [7.905932, 0.163824, 13.762133], [11.757113, 11.262173, 15.19027]]}}, "notes_on_the_results": {"warnings": ["One barrier is too near zero for this method to settle the type of alignment."]}, "run_times": ["r²SCAN+rVV10 relaxation of a free sheet in VASP, on 10×7 k-points (4 atoms): 327 s on 16 vCPUs (Intel Xeon).", "r²SCAN and HSE06 bands of a free sheet in VASP, on 14×10 k-points (4 atoms): 232 s on 16 vCPUs (AMD EPYC).", "r²SCAN bands of a free sheet with spin–orbit coupling in VASP, on 42×30 k-points (4 atoms): 852 s on 16 vCPUs (AMD EPYC).", "r²SCAN+rVV10 relaxation of a free sheet in VASP, on 8×8 k-points (3 atoms): 278 s on 16 vCPUs (AMD EPYC).", "r²SCAN and HSE06 bands of a free sheet in VASP, on 12×12 k-points (3 atoms): 87 s on 16 vCPUs (Intel Xeon).", "r²SCAN bands of a free sheet with spin–orbit coupling in VASP, on 24×24 k-points (3 atoms): 518 s on 16 vCPUs (AMD EPYC).", "r²SCAN+rVV10 search for the stack's spacing in VASP, on 2×2 k-points (76 atoms): 374 s on 60 vCPUs (Intel Xeon).", "r²SCAN+rVV10 relaxation of the stack in VASP, on 2×2 k-points, 2 runs (76 atoms): 740 to 1,233 s each on 60 vCPUs (Intel Xeon).", "r²SCAN+rVV10 energy and dipole of the stack in VASP, on 2×2 k-points (76 atoms): 336 s on 60 vCPUs (Intel Xeon).", "r²SCAN+rVV10 energy and dipole of the stack's lower sheet in VASP, on 2×2 k-points (40 atoms): 222 s on 60 vCPUs (AMD EPYC).", "r²SCAN+rVV10 energy and dipole of the stack's upper sheet in VASP, on 2×2 k-points (36 atoms): 184 s on 60 vCPUs (Intel Xeon)."]}